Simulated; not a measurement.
{"formula": "LaRuGe3", "space_group": "I4mm", "property": "surface energy and work function", "of": {"face": "(1 0 1)", "terminations": ["La, with Ge at 0.97 Å beneath it as cut", "Ge, with Ge at 0.67 Å and Ru at 1.62 Å beneath it as cut"]}, "method": {"name": "r²SCAN on a slab", "program": "dft", "known_error": "In our r²SCAN tests, work functions were 0.2 eV too low on average and up to 0.7 (37 faces of 16 crystals), and five elements' mean surface energies within 21% of measurement; compounds' are untested."}, "notes": ["The surface stress is rough: in our test on one face of a metal, it went from 0.8 to 1.9 N/m with the mesh and the thickness.", "The cut breaks 24.4 La–Ge (3.22 to 3.45 Å), 8.1 La–Ru (3.53 Å), 4.1 Ge–Ge (2.78 Å) and 4.1 Ru–Ge (2.44 Å) bonds per nm², for the two new faces together.", "The slab's two sides differ, so its energy and stress are their means, and any pair of numbers is in the order of the terminations.", "The slab is bare and stoichiometric. A learned potential (PET-OMat) chose its cut and starting positions, from which r²SCAN relaxed it, with its middle held. A reconstruction may have been missed, and no other thickness was tried."], "caution": "The crystal's structure or ground state is in some doubt; see the notes after the results.", "structure": {"cell": {"a": 4.432, "c": 10.152}, "sites": [["La", "2a", 0, 0, 0], ["Ru", "2a", 0, 0, 0.3395], ["Ge", "2a", 0, 0, 0.5732], ["Ge", "4b", 0, 0.5, 0.2393]], "relaxed_in": "r²SCAN", "starting_structure": "a calculated one from the Materials Project", "slab": {"atoms": 20, "thickness_A": 16.2, "surface_cell": {"a": 4.43, "b": 5.97, "gamma": 111.8}}}, "values": {"mean_surface_energy_J_per_m2": 1.29, "work_function_eV": [2.5, 4.81], "mean_tensile_surface_stress_averaged_over_directions_N_per_m": 1.4, "outer_atoms_move_out_from_slab_middle_A": [{"La": -0.31}, {"Ge": -0.06}]}, "ground_state": {"method": "r²SCAN", "program": "dft", "energy_above_hull_meV_per_atom": 0, "magnetic_order": "none"}, "notes_on_the_results": {"notes": ["Another cut of this face gives 1.3 J/m², as the mean of its two sides.", "The remaining notes are on the crystal's structure and ground state.", "Learned potentials relaxed some other structures of this formula and put them higher, and DFT didn't calculate them, so one may still be lower."]}, "run_times": {"this_property": ["The learned potential PET-OMat, first guess at the structure, which DFT may not use (5 atoms): 10 s on 4 vCPUs (AMD EPYC).", "The learned potential PET-OMat, screening and relaxations of candidate slabs, 3 runs (at most 112 atoms): from 41 s (1 face) to 2.0 min (12 faces) on 16 vCPUs, summing to 3.6 min.", "r²SCAN relaxation in a fixed cell, 4 runs (cell with vacuum): from 53 s (30 atoms, 45 k-points, 7 steps) to 3.1 min (40 atoms, 35 k-points, 7 steps) on 16 vCPUs (AMD EPYC), summing to 6.1 min.", "r²SCAN single point, 6 runs: from 40 s (10 atoms, 1,183 k-points) to 3.7 min (40 atoms, 70 k-points, cell with vacuum) on 16 vCPUs (AMD EPYC), summing to 10 min.", "r²SCAN single point, 2 runs (5 atoms): 66 s (2,340 k-points) and 1.7 min (2,704 k-points) on 4 vCPUs (AMD EPYC).", "Together these used 5.5 vCPU-hours.", "These runs were for 4 cuts of its faces together."]}}